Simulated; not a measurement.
{"formula": "YZr2Ga", "space_group": "Cmcm", "property": "plasma frequency and Fermi velocity", "method": {"name": "r²SCAN", "program": "The DFT code and BoltzTraP2 26.3.1", "known_error": "In our tests on 28 metals, its plasma frequencies missed the measured ones by 13% in the median and were mostly too high, most of all in the magnets Fe and FeSn, at 1.7 and 2.6 times the measured."}, "notes": ["BoltzTraP2 interpolated the bands from 507 irreducible k-points. The sums over the Fermi surface are at 300 K, without spin–orbit coupling. The plasma frequency is Drude's, unscreened. All electrons are taken to have one mean free path λ, which isn't calculated. Correlations that make electrons heavier are left out."], "structure": {"cell": {"a": 4.311, "b": 20.79, "c": 4.228}, "sites": [["Y", "4c", 0, 0.1938, 0.25], ["Zr", "4c", 0, 0.5562, 0.25], ["Zr", "4c", 0, 0.941, 0.25], ["Ga", "4c", 0, 0.3416, 0.25]], "relaxed_in": "r²SCAN", "starting_structure": "a calculated one from the Alexandria database"}, "values": {"plasma_frequency_eV": 2.93, "rms_fermi_velocity_1e5_m_per_s": 2.84, "resistivity_times_mean_free_path_1e-16_ohm_m2": 17.6, "lowest_plasma_frequency_eV": 2.28, "highest_plasma_frequency_eV": 3.27, "resistivity_times_mean_free_path_along_best_axis_1e-16_ohm_m2": 14.6, "resistivity_times_mean_free_path_along_worst_axis_1e-16_ohm_m2": 25.4}, "ground_state": {"method": "r²SCAN", "program": "dft", "energy_above_hull_meV_per_atom": 44, "magnetic_order": "none"}, "notes_on_the_results": {"notes": ["The plasma frequency is 3.27 eV along c, 3.14 along a and 2.28 along b, with a root mean square of 2.93. On their own k-mesh, these sums have 0.97 states per eV and atom at the Fermi level.", "The resistivity times λ is 14.6 × 10⁻¹⁶ Ω m² along c, 15.8 along a and 25.4 along b, with a harmonic mean of 17.6."]}, "run_times": {"this_property": ["r²SCAN single point with band energies (8 atoms, 270 k-points, bands at 85 k-points): 16 s on 4 vCPUs (AMD EPYC).", "r²SCAN single point with band energies, 4 runs (8 atoms, 270 k-points): from 9 s (bands at 216 k-points) to 14 s (bands at 320 k-points) on 16 vCPUs (AMD EPYC), summing to 47 s.", "BoltzTraP2, band interpolation and Boltzmann transport, 3 runs (8 atoms, 9 bands): from 4 s (85 irreducible k-points) to 5 s (507 irreducible k-points) on 4 vCPUs (AMD EPYC), summing to 14 s.", "Together these used 15 vCPU-minutes."]}}